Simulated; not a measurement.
{"formula": "Y2FePt4Ge3", "space_group": "P-4m2", "property": "Bader charges", "method": {"name": "r²SCAN, with Bader's analysis of the density", "program": "our DFT code", "known_error": "In our tests on over 100 crystals, our DFT code's and VASP's mean charges of an element differed by 0.01 e in the median, and by about 0.3 e at most, in perchlorates, where our DFT code's match a calculation with all the electrons."}, "notes": ["Sites are numbered by element in the order of the structure's list, and are given only where an element's atoms differ by 0.05 e or more.", "A Bader charge is not an oxidation state: in a salt it's usually smaller, and in an alloy it also counts how the atoms share the space.", "Our own script averages the atoms' charges, and gives any maximum of the density on a bond between two like atoms of a non-metal or metalloid to those atoms.", "Electrons between the atoms, as in an electride, count as an atom's unless the density has a maximum there.", "The values leave out spin–orbit coupling.", "The remaining notes are on the crystal's structure and ground state.", "r²SCAN puts the magnetic metals Cr, Fe and Co too low in energy beside many of their compounds, so one that has been made can seem unstable, most of all where that element is among its competing phases.", "r²SCAN can give a metal moments that are too large, or that the real one lacks, and can choose the wrong order."], "structure": {"cell": {"a": 4.191, "c": 10.318}, "sites": [["Y", "2g", 0, 0.5, 0.2462], ["Fe", "1a", 0, 0, 0], ["Pt", "1c", 0.5, 0.5, 0.5], ["Pt", "1d", 0, 0, 0.5], ["Pt", "2g", 0, 0.5, 0.8688], ["Ge", "1b", 0.5, 0.5, 0], ["Ge", "2g", 0, 0.5, 0.6366]], "relaxed_in": "r²SCAN", "starting_structure": "a calculated one from the Alexandria database"}, "values": {"mean_charges_e": {"Y": 1.83, "Fe": 0.59, "Pt": -1.25, "Ge": 0.25}, "charges_of_unlike_sites_e": {"Pt1": -0.9, "Pt2": -0.91, "Pt3": -1.6, "Ge1": 0.2, "Ge2": 0.28}, "mean_basin_volumes_Å3": {"Y": 15.4, "Fe": 12.2, "Pt": 23.1, "Ge": 15.3}}, "ground_state": {"method": "r²SCAN", "program": "our DFT code", "energy_above_hull_meV_per_atom": 26, "magnetic_order": "antiferromagnetic"}, "run_times": {"this_property": ["Our DFT code, r²SCAN single point with Bader charges (20 atoms, 288 k-points, spin-polarised): 73 s on 16 vCPUs (AMD EPYC)."]}}